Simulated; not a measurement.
{"formula": "BaAg2VS4", "space_group": "I222", "property": "phonon spectrum", "method": {"name": "harmonic phonons by finite displacements in r²SCAN", "program": "The DFT code for the forces and phonopy 4.13 for the dynamical matrices, with our own scripts for the force constants, their interpolation and the sums", "known_error": "In our tests on crystals that r²SCAN makes magnetic metals, the highest optical frequency at Γ, without any longitudinal shift, was typically 4% from the measured one and at worst 19% (12 crystals), but it gave a stable ferromagnet (hcp Co) a large imaginary mode in two programs. Those tests had phonopy's usual interpolation, and not this one, which hasn't been tested against measurement. It's least sure for the softest sound waves, which it can make too stiff or too soft, and so for the displacements, above all in layers, chains or molecules."}, "notes": ["The force constants are from frozen waves at 5 distinct wavevectors, on a superlattice that is at least 12 Å across.", "The electrons are smeared by 0.15 eV, which weakens any anomaly that comes from the Fermi surface.", "The sums over the modes are given whether or not the crystal survives to each temperature, and leave out anharmonicity, thermal expansion, the electrons' part and the spins' part.", "The k-points can move a metal's low modes far: in our tests a denser mesh raised one by half in one metal, and made a large imaginary one real in another.", "The spectrum is that of this magnetic state, and weak moments that the real metal lacks could hide an instability.", "An instability that the Fermi surface causes between the calculated wavevectors could be missed, as could a weak one to a uniform strain.", "The Debye temperature is that of a Debye spectrum with the same mean frequency, and can lie far from the usual one, which rests on the sound waves.", "Wavevectors q are in the reciprocal axes of the conventional cell.", "The remaining notes are on the crystal's structure and ground state.", "Without a U, r²SCAN can turn an insulating sulfide or selenide with moments into a metal, as r²SCAN did GaV₄S₈ in our tests, though most such metals had no gap in HSE06 either.", "r²SCAN can give a metal moments that are too large, or that the real one lacks, and can choose the wrong order."], "caution": "Some of these results are doubtful; see the notes after them.", "structure": {"cell": {"a": 6.6, "b": 7.079, "c": 8.091}, "sites": [["Ag", "4i", 0, 0, 0.3161], ["Ba", "2b", 0.5, 0, 0], ["V", "2d", 0, 0.5, 0], ["S", "8k", 0.1855, 0.3121, 0.8397]], "relaxed_in": "r²SCAN", "starting_structure": "a calculated one from the Alexandria database"}, "values": {"has_imaginary_modes": false, "highest_frequency_cm-1": 437, "optical_frequencies_at_gamma_cm-1": [34, 53, 55, 58, 63, 71, 109, 111, 116, 142, 149, 161, 202, 213, 234, 247, 270, 336, 389, 410, 420], "frequencies_at_zone_boundary_cm-1": {"q = (0, 0, 1)": [29, 34, 45, 58, 62, 69, 69, 69, 87, 110, 119, 130, 130, 135, 145, 185, 189, 251, 255, 260, 268, 388, 427, 433], "q = (1/2, 0, 1/2)": [31, 32, 47, 48, 61, 67, 73, 80, 80, 89, 104, 109, 135, 141, 170, 188, 209, 230, 249, 266, 287, 392, 424, 426], "q = (1/2, 1/2, 0)": [36, 38, 42, 45, 53, 66, 67, 69, 80, 89, 111, 120, 136, 141, 168, 192, 220, 232, 246, 262, 285, 395, 421, 425], "q = (0, 1/2, 1/2)": [36, 40, 43, 50, 55, 62, 63, 70, 82, 96, 106, 123, 135, 144, 171, 187, 202, 228, 247, 266, 292, 388, 412, 437]}, "dispersion_cm-1": {"(ζ, 0, 0)": {"ζ = 0": [0, 0, 0, 34, 53, 55, 58, 63, 71, 109, 111, 116, 142, 149, 161, 202, 213, 234, 247, 270, 336, 389, 410, 420], "ζ = 1/4*": [20, 22, 37, 48, 49, 59, 64, 66, 73, 102, 106, 114, 139, 147, 162, 200, 210, 236, 256, 261, 317, 395, 412, 421], "ζ = 1/2*": [34, 38, 42, 49, 52, 60, 70, 74, 80, 102, 106, 112, 132, 142, 172, 188, 213, 229, 249, 266, 291, 398, 418, 425], "ζ = 3/4*": [30, 36, 45, 54, 60, 61, 64, 72, 85, 109, 114, 122, 131, 137, 166, 184, 199, 234, 253, 259, 280, 392, 424, 430], "ζ = 1": [29, 34, 45, 58, 62, 69, 69, 69, 87, 110, 119, 130, 130, 135, 145, 185, 189, 251, 255, 260, 268, 388, 427, 433]}, "(0, ζ, 0)": {"ζ = 0": [0, 0, 0, 34, 53, 55, 58, 63, 71, 109, 111, 116, 142, 149, 161, 202, 213, 234, 247, 270, 336, 389, 410, 420], "ζ = 1/4*": [16, 20, 38, 42, 52, 56, 58, 63, 72, 104, 111, 120, 139, 147, 163, 198, 220, 220, 254, 268, 320, 387, 413, 424], "ζ = 1/2*": [27, 39, 44, 50, 58, 62, 63, 66, 78, 99, 115, 123, 136, 142, 173, 184, 199, 235, 256, 259, 296, 386, 421, 428], "ζ = 3/4*": [32, 34, 47, 55, 61, 65, 67, 70, 87, 103, 121, 124, 132, 136, 159, 185, 188, 246, 251, 260, 279, 387, 428, 429], "ζ = 1": [29, 34, 45, 58, 62, 69, 69, 69, 87, 110, 119, 130, 130, 135, 145, 185, 189, 251, 255, 260, 268, 388, 427, 433]}, "(0, 0, ζ)": {"ζ = 0": [0, 0, 0, 34, 53, 55, 58, 63, 71, 109, 111, 116, 142, 149, 161, 202, 213, 234, 247, 270, 336, 389, 410, 420], "ζ = 1/4*": [13, 16, 30, 38, 53, 59, 61, 66, 74, 103, 109, 117, 141, 148, 162, 195, 209, 241, 248, 269, 319, 389, 415, 421], "ζ = 1/2*": [23, 31, 36, 46, 53, 66, 66, 81, 82, 99, 101, 122, 137, 144, 161, 182, 204, 250, 250, 267, 289, 388, 424, 424], "ζ = 3/4*": [27, 35, 42, 55, 56, 68, 69, 75, 86, 105, 113, 127, 133, 137, 151, 181, 195, 253, 253, 263, 271, 388, 426, 431], "ζ = 1": [29, 34, 45, 58, 62, 69, 69, 69, 87, 110, 119, 130, 130, 135, 145, 185, 189, 251, 255, 260, 268, 388, 427, 433]}}, "density_of_states": {"bin_width_cm-1": 25, "percent_of_modes": [1, 13, 19, 7, 9, 8, 4, 5, 4, 5, 7, 3, 1, 0, 0, 4, 5, 4]}, "mean_frequency_cm-1": 164, "mean_frequency_by_element_cm-1": {"Ag": 71, "Ba": 75, "V": 252, "S": 211}, "debye_temperature_of_the_mean_frequency_K": 315, "widest_gap_cm-1": 50, "branch_groups": [{"branches": 21, "range_cm-1": [0, 336], "kinetic_energy_percent": {"S": 49, "Ag": 29, "Ba": 14}}, {"branches": 1, "range_cm-1": [386, 398], "kinetic_energy_percent": {"S": 60, "V": 40}}, {"branches": 2, "range_cm-1": [410, 437], "kinetic_energy_percent": {"S": 51, "V": 49}}], "zero_point_energy_meV_per_atom": 30.5, "vibrational_free_energy_meV_per_atom": {"50 K": 29, "100 K": 23, "200 K": -2, "298 K": -37, "600 K": -188, "1000 K": -447}, "vibrational_entropy_J_per_K_mol_atoms": {"50 K": 7.5, "100 K": 16.7, "200 K": 30.0, "298 K": 38.9, "600 K": 55.7, "1000 K": 68.3}, "isochoric_heat_capacity_J_per_K_mol_atoms": {"50 K": 10.3, "100 K": 16.4, "200 K": 21.5, "298 K": 23.2, "600 K": 24.5, "1000 K": 24.8}, "isochoric_specific_heat_at_298_K_J_per_g_K": 0.348, "mean_on_site_force_constant_N_per_m": {"Ag": 54, "Ba": 52, "V": 263, "S": 104}, "rms_displacement_along_one_axis_at_298_K_Å": {"Ag": 0.18, "Ba": 0.126, "V": 0.119, "S": 0.131}, "rms_displacement_along_one_axis_at_0_K_Å": {"Ag": 0.056, "Ba": 0.044, "V": 0.048, "S": 0.059}, "rms_displacement_by_axis_at_298_K_Å": {"Ag": {"a": 0.168, "b": 0.179, "c": 0.193}, "Ba": {"a": 0.136, "b": 0.127, "c": 0.114}, "V": {"a": 0.137, "b": 0.111, "c": 0.106}, "S": {"a": 0.121, "b": 0.135, "c": 0.136}}}, "ground_state": {"method": "r²SCAN", "program": "dft", "energy_above_hull_meV_per_atom": 26, "magnetic_order": "ferromagnetic", "kind_of_order_is_decided_in_this_method": false}, "notes_on_the_results": {"notes": ["For the interpolation, each force constant is shared among its pair's periodic images, with weights that fall as the seventh power of their distance, and the shares are then adjusted to meet Born and Huang's conditions of rotational invariance and zero stress. That leaves the modes at the superlattice's own wavevectors as they were calculated.", "The zone's boundary is listed only where a wave doubles the cell. The softest mode there has 89% of its kinetic energy on Ag. Ag moves furthest.", "It's calculated as a metal, without LO–TO splitting, so if the real crystal has a gap, the top of each band of modes may be too low.", "The forces are those of its calculated ferromagnetic order at 0 K.", "The dispersion's lines are in the reciprocal axes of the conventional cell, and run from Γ up to the wave that doubles the primitive cell. A point with * is interpolated, which is least sure for the lowest branches, and can make a real mode imaginary, or an imaginary one real.", "The remaining notes are on the crystal's structure and ground state.", "The magnetic order is undecided, since the lowest states are too close to rank with confidence."]}, "run_times": {"this_property": ["r²SCAN single point, 58 runs (spin-polarised): from 30 s (8 atoms, 8×8×8 k-mesh) to 2.6 min (16 atoms, 256 k-points) on 16 vCPUs, summing to 94 min.", "phonopy, phonon spectrum and thermal properties from given force constants (8 atoms): 2 s on 4 vCPUs (AMD EPYC).", "phonopy, phonon spectrum and thermal properties from given force constants (8 atoms): 2 s on 1 vCPU (Intel Xeon).", "phonopy, phonon density of states from given force constants (8 atoms): 1 s on 1 vCPU (Intel Xeon).", "phonopy, phonon dispersion from given force constants (8 atoms): 1 s on 1 vCPU (Intel Xeon).", "Together these used 25 vCPU-hours."]}}